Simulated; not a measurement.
{"what": "The passage of one Ru atom through monolayer 1T-SnS₂ with two S vacancies, one in each face and as close as they can be.", "series": ["Metals through monolayer 1T-SnS₂ with two S vacancies, one in each face and as close as they can be (the metal changes)", "Ru through openings in monolayer 1T-SnS₂ (the opening changes)", "Ru through sheets with two chalcogen vacancies, one in each face and as close as they can be (the sheet changes)"], "method": "Plane-wave PAW DFT in our DFT code, with a smooth cutoff about 450 eV, Gaussian smearing of 0.01 eV, a dipole correction and a search for lower electronic states at each minimum and top. Structures, and every value that names no other method, are from r²SCAN+rVV10 on Γ alone, at its own lattice constant. The values of HSE06+rVV10, rev-vdW-DF2, RPBE are single points at those structures, and not their own minima or saddles. HSE06's rVV10 has our DFT code's own fitted damping. RPBE has no dispersion. Each value under energies includes the change that r²SCAN+rVV10 gave on a Γ-centred 3×3 k-mesh. The periodic cell is neutral, with one guest, and the sheet free-standing, with no substrate, metal film or field. Energies are static, with no zero-point or thermal terms, and with collinear spin and no spin–orbit coupling.", "search": "The learned potential PET-MAD-S 1.6 proposed the structures: it dropped the atom on up to ten spots of each face (or of one, where they're alike) and put it at 16 random places in the sheet, all within 3.4 Å of the defect's middle, and relaxed 15 ways through, of which 3 had their minima relaxed in DFT. The minima and tops given here were then relaxed in r²SCAN+rVV10, with every atom free and the cell fixed, the tops by a climbing elastic band. The atom was also dropped into the widest channel in r²SCAN+rVV10 itself. The path is the lowest over all those hops, which may be joined through copies by symmetry. Hops that looked far lower than the highest weren't climbed. No path was tried on which the atom stays behind in place of one of the sheet's, so a lower route may exist.", "lab_check": "The barriers are unchecked, as we found no measured one for a metal's passage through a known opening. Against related measurements, mostly on supported sheets or bulk crystals, r²SCAN+rVV10 missed two of our marks. Taking a top under the free atom's energy plus 0.3 eV as passable, it gave 4 of 5 reported outcomes (3 of them inferred with DFT's help), but not the only one that was blocked, Au at bilayer silica. For K on graphene it gave a binding 46% (0.46 eV) stronger, and a height just over 7% lower, than those on graphite, against marks of 25% and 7%. It met our marks on 6 bond lengths in graphene's holes (1.2% off on average; 4 are EXAFS fits of N-doped carbon powders) and on adatoms' sites and magnetism (5 of 6 right, but not Co's site).", "known_errors": "The search can miss a lower path or minimum. A second one, with other random starts and twice the effort, moved 5 of 58 random cases' barriers by over 0.1 eV: one down by 0.4 eV (53%), and four up by 8 to 14%. Another learned potential led DFT to a barrier over 0.1 eV lower in 2 of 27 (by 4 to 5%), and to such a deeper minimum in 1 of 28 (by 7% of its binding). Cells about twice as large moved 10 barriers by 0.05 eV on average (1.5% of their mean, but 45% of the smallest), and their binding energies by up to 7%, though the cases that depend most on the k-mesh weren't among them. In 4 cases VASP, on the same structures, differed by up to 0.02 eV in the barrier (at most 8%) and up to 0.13 eV in the binding energy (29% of that one).", "definitions": "A minimum counts if the guest has pulled none of the sheet's atoms from its place and lies within 4.2 Å of the defect's axis, or else only where no other was found. A landing is the lowest such one that an atom dropped from that side relaxed into, which can lie within the sheet, or at which the proposed paths stopped at over 2.0 Å from the middle on that side, if the way from there has the same top. A barrier is the path's top over that landing, so it leaves out the energy to get away again afterwards. The binding energy is the free atom's and the empty sheet's, less that of the deepest minimum that counts, which needn't lie on the path. A height is over the sheet's middle plane, as that lies about the atom. The solid metal is hcp Ru. An atom is out of its place if it has lost over half of its bonds or, except at a landing, if the guest has taken its site. Such exchanges weren't searched for, and can lie much deeper.", "empty_sheet": {"cell": "Sn16S30", "unstrained_lattice_constant_A": 3.655, "faces_are_alike": true, "widest_straight_channel_radius_to_the_nuclei_A": 2.09, "cell_moment_muB": {"r²SCAN+rVV10": 0.0, "HSE06+rVV10": 0.0, "rev-vdW-DF2": 0.0, "RPBE": 0.0}, "highest_filled_and_lowest_empty_level_from_the_upper_vacuum_eV": {"r²SCAN+rVV10": [-6.17, -5.03], "HSE06+rVV10": [-6.42, -4.85]}, "about": "This is the lowest form that was found from starts near the plain cut. One whose atoms have hopped to other sites could be lower.", "largest_move_as_the_opening_relaxed_A": 0.64}, "free_atom_moment_muB": {"r²SCAN+rVV10": 4.0, "HSE06+rVV10": 4.0, "rev-vdW-DF2": 4.0, "RPBE": 4.0}, "energies": {"barrier_from_above_eV": {"r²SCAN+rVV10": 1.83, "HSE06+rVV10": 1.9, "rev-vdW-DF2": 1.45, "RPBE": 1.41}, "binding_energy_eV": {"r²SCAN+rVV10": 6.08, "HSE06+rVV10": 5.68, "rev-vdW-DF2": 6.47, "RPBE": 5.31}, "top_over_the_free_atom_eV": {"r²SCAN+rVV10": -4.25, "HSE06+rVV10": -3.78, "rev-vdW-DF2": -5.02, "RPBE": -3.9}, "deepest_minimum_over_the_solid_metal_eV": {"r²SCAN+rVV10": 0.59}, "top_over_the_solid_metal_eV": {"r²SCAN+rVV10": 2.42}, "deepest_minimum_over_an_adatom_on_the_perfect_sheet_eV": {"r²SCAN+rVV10": -1.36, "HSE06+rVV10": -1.53, "rev-vdW-DF2": -0.89, "RPBE": -0.87}, "top_over_an_adatom_on_the_perfect_sheet_eV": {"r²SCAN+rVV10": 0.47, "HSE06+rVV10": 0.37, "rev-vdW-DF2": 0.56, "RPBE": 0.54}}, "agreement": {"barrier_from_above": "The 4 functionals span 0.49 eV (27% of r²SCAN+rVV10's value), and agree on the sign.", "binding_energy": "The 4 functionals span 1.16 eV (19% of r²SCAN+rVV10's value), and agree on the sign.", "top_over_the_free_atom": "The 4 functionals span 1.24 eV (29% of r²SCAN+rVV10's value), and agree on the sign."}, "rates": {"about": "log₁₀ of the passages a second of an atom at the upper landing, by Arrhenius's law with an assumed, and not calculated, attempt frequency of 10¹³ per second. It leaves out getting away on the far side, and the atom's leaving by easier ways.", "at_100_C": {"r²SCAN+rVV10": -11.7, "HSE06+rVV10": -12.7, "rev-vdW-DF2": -6.6, "RPBE": -6.0, "spread_in_decades": 6.6}, "at_400_C": {"r²SCAN+rVV10": -0.7, "HSE06+rVV10": -1.2, "rev-vdW-DF2": 2.1, "RPBE": 2.4, "spread_in_decades": 3.7}}, "landing_from_above": {"height_A": 1.0, "nearest_neighbours_A": {"S": [2.23, 2.23], "Sn": [2.48, 2.64, 2.64]}, "guest_hirshfeld_moment_muB": 0.0, "guest_bader_charge_e": 0.06, "sheet_bonds_opened": ["S–Sn from 2.44 to 3.18 Å", "S–Sn from 2.51 to 3.18 Å"], "sheet_bonds_made": ["S–Sn from 2.97 to 2.45 Å"], "largest_move_of_a_sheet_atom_A": 1.0, "cell_moment_muB": {"r²SCAN+rVV10": 0.0, "HSE06+rVV10": 0.0, "rev-vdW-DF2": 0.0, "RPBE": 0.0}, "highest_filled_and_lowest_empty_level_from_the_upper_vacuum_eV": {"r²SCAN+rVV10": [-6.12, -5.4], "HSE06+rVV10": [-6.35, -5.18]}}, "top_of_the_path": {"height_A": 0.35, "nearest_neighbours_A": {"S": [2.23, 2.43, 2.46], "Sn": [2.45, 2.6, 2.68]}, "guest_hirshfeld_moment_muB": 0.19, "guest_bader_charge_e": 0.07, "sheet_bonds_opened": ["S–Sn from 2.59 to 3.89 Å", "S–Sn from 2.63 to 3.23 Å", "S–Sn from 2.44 to 3.07 Å", "S–Sn from 2.51 to 3.19 Å"], "largest_move_of_a_sheet_atom_A": 1.67, "cell_moment_muB": {"r²SCAN+rVV10": 0.0, "HSE06+rVV10": 0.0, "rev-vdW-DF2": 0.0, "RPBE": 0.0}, "highest_filled_and_lowest_empty_level_from_the_upper_vacuum_eV": {"r²SCAN+rVV10": [-5.48, -5.0], "HSE06+rVV10": [-5.68, -4.83]}, "energy_of_bending_the_sheet_alone_eV": 4.32}, "path": {"about": "From above to below, in r²SCAN+rVV10, without the finer mesh. Energies count from the landing from above, and the images' include the smearing's entropy.", "steps": [{"minimum_eV": 0.0, "height_A": 1.0, "nearest_neighbours_A": {"S": [2.23, 2.23], "Sn": [2.48, 2.64, 2.64]}}, {"hop": "climbed", "top_eV": 1.31, "images_height_A": [1.0, 0.95, 0.94, 0.46, 0.46], "images_eV": [0.0, 0.06, 0.29, 1.31, 1.2], "images_cell_moment_muB": [0, 0, 0, 0, 0]}, {"minimum_eV": 1.2, "height_A": 0.46, "nearest_neighbours_A": {"S": [2.32, 2.32, 2.55], "Sn": [2.46, 2.55, 2.6]}}, {"hop": "climbed", "top_eV": 1.79, "images_height_A": [0.46, 0.52, 0.35, 0.17, 0.01, -0.36, -0.48], "images_eV": [1.2, 1.36, 1.8, 1.77, 1.52, 0.79, 0.31], "images_cell_moment_muB": [0, 0, 0, 0, 0, 0, 0]}, {"minimum_eV": 0.31, "height_A": -0.48, "nearest_neighbours_A": {"S": [2.31, 2.37, 2.44], "Sn": [2.68, 2.79, 2.8]}}, {"hop": "climbed", "top_eV": 1.66, "images_height_A": [-0.48, -0.49, -0.8, -0.98, -0.88, -0.91, -0.95, -1.0], "images_eV": [0.31, 0.61, 1.31, 1.66, 1.61, 0.5, 0.04, 0.0], "images_cell_moment_muB": [0, 0, 0, 0, 0, 0, 0, 0]}, {"minimum_eV": 0.0, "height_A": -1.0, "nearest_neighbours_A": {"S": [2.23, 2.23], "Sn": [2.48, 2.64, 2.64]}}], "crosses_this_far_from_the_axis_A": 1.2, "higher_paths_tops_eV": [2.28, 2.36]}, "structures": {"about": "Cartesian positions in Å, from r²SCAN+rVV10, of the guest and of 24 of the sheet's atoms about its way.", "cell": [[14.62, 0.0, 0.0], [-7.31, 12.662, 0.0], [0.0, 0.0, 17.0]], "empty": ["Sn -0.93 1.43 -0.62", "Sn -2.73 4.71 -0.12", "S -0.83 3.43 1.08", "S -2.94 2.68 -1.66", "Sn 2.73 -4.71 0.12", "Sn 0.93 -1.43 0.62", "S 2.94 -2.68 1.66", "S 0.83 -3.43 -1.08", "Sn 2.96 1.70 -0.58", "S 4.48 0.63 1.28", "S 2.75 -0.53 -1.54", "Sn 0.91 4.70 -0.26", "S 2.71 3.53 1.17", "S 1.10 2.77 -1.89", "Sn 4.54 -1.55 -0.04", "S -4.83 -2.78 1.72", "Sn -4.54 1.55 0.04", "S -2.75 0.53 1.54", "S -4.48 -0.63 -1.28", "Sn -0.91 -4.70 0.26", "S 0.95 -5.84 1.61", "Sn -2.96 -1.70 0.58", "S -1.10 -2.77 1.89", "S -2.71 -3.53 -1.17"], "landing_from_above": ["Ru -1.13 -0.66 0.95", "Sn -0.81 1.71 -0.18", "Sn -2.74 4.76 0.01", "S -0.87 3.66 1.42", "S -2.78 2.61 -1.46", "Sn 2.75 -4.75 0.01", "Sn 1.07 -1.55 -0.18", "S 2.73 -2.58 1.42", "S 0.88 -3.71 -1.46", "Sn 2.64 1.52 0.34", "S 4.72 0.41 1.58", "S 2.82 -0.57 -1.59", "Sn 0.94 4.75 -0.04", "S 2.71 3.89 1.58", "S 0.92 2.72 -1.59", "Sn 4.58 -1.56 -0.04", "S -4.55 -2.63 1.30", "Sn -4.56 1.58 0.07", "S -2.74 0.69 1.70", "S -4.65 -0.45 -1.60", "Sn -0.91 -4.74 0.07", "S 0.95 -5.79 1.51", "Sn -2.95 -1.70 -0.39", "S -0.78 -2.72 1.70", "S -2.72 -3.80 -1.60"], "top_of_the_path": ["Ru -1.01 -0.93 0.38", "Sn -0.79 1.49 -0.55", "Sn -2.66 4.61 -0.09", "S -0.75 3.41 1.16", "S -2.74 2.61 -1.68", "Sn 2.95 -4.91 0.43", "Sn 0.81 -1.44 2.29", "S 2.95 -2.81 1.81", "S 0.29 -2.35 -0.77", "Sn 3.02 1.71 -0.48", "S 4.56 0.65 1.37", "S 2.66 -0.47 -1.36", "Sn 0.95 4.68 -0.24", "S 2.79 3.58 1.19", "S 1.09 2.68 -1.85", "Sn 4.43 -1.53 0.04", "S -4.67 -2.69 1.26", "Sn -4.45 1.49 0.02", "S -2.66 0.53 1.47", "S -4.78 -0.52 -1.70", "Sn -0.87 -4.51 0.16", "S 0.98 -5.83 1.58", "Sn -3.14 -1.79 -0.48", "S -1.35 -2.71 2.01", "S -2.85 -3.91 -1.65"]}, "run_times": ["relaxation with r²SCAN+rVV10 in our DFT code (3 atoms): 7 s on 8 vCPUs (AMD EPYC).", "starting structures, relaxed by the learned potential PET-MAD-S 1.6 (46 atoms): 40 s on 4 vCPUs (AMD EPYC).", "r²SCAN+rVV10 relaxations in our DFT code, with searches for lower electronic states, 29 runs (46 to 47 atoms): 23 to 271 s each on 16 vCPUs (AMD EPYC, Intel Xeon).", "a search for resting places and paths, by the learned potential PET-MAD-S 1.6 (47 atoms): 743 s on 8 vCPUs (Intel Xeon).", "r²SCAN+rVV10 climbing elastic band in our DFT code, with a search for lower electronic states at its top, 9 runs (47 atoms): 298 to 1,363 s each on 16 vCPUs (AMD EPYC, Intel Xeon).", "single points in our DFT code, with searches for lower electronic states, by r²SCAN+rVV10, rev-vdW-DF2, RPBE, 4 runs (1 to 47 atoms): 30 to 323 s each on 16 vCPUs (AMD EPYC).", "HSE06+rVV10 single point in our DFT code, started from r²SCAN+rVV10's, with searches for lower electronic states, 4 runs (1 to 47 atoms): 24 to 33 s each on one H200.", "single points in our DFT code, with searches for lower electronic states, by r²SCAN+rVV10 (46 atoms): 116 s on 16 vCPUs (AMD EPYC).", "r²SCAN+rVV10 relaxation of the solid metal in our DFT code (2 atoms): 10 s on 8 vCPUs (AMD EPYC)."]}